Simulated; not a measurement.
{"formula": "Mg4TiRh5", "space_group": "P4/mmm", "property": "plasma frequency and Fermi velocity", "method": {"name": "r²SCAN", "program": "The DFT code and BoltzTraP2 26.3.1", "known_error": "In our tests on 28 metals, its plasma frequencies missed the measured ones by 13% in the median and were mostly too high, most of all in the magnets Fe and FeSn, at 1.7 and 2.6 times the measured."}, "notes": ["BoltzTraP2 interpolated the bands from 344 irreducible k-points. The sums over the Fermi surface are at 300 K, without spin–orbit coupling. The plasma frequency is Drude's, unscreened. All electrons are taken to have one mean free path λ, which isn't calculated. Correlations that make electrons heavier are left out."], "values": {"plasma_frequency_eV": 5.23, "rms_fermi_velocity_1e5_m_per_s": 6.29, "resistivity_times_mean_free_path_1e-16_ohm_m2": 11.6, "lowest_plasma_frequency_eV": 4.73, "highest_plasma_frequency_eV": 5.47, "resistivity_times_mean_free_path_along_best_axis_1e-16_ohm_m2": 10.7, "resistivity_times_mean_free_path_along_worst_axis_1e-16_ohm_m2": 14.3}, "structure": {"cell": {"a": 3.088, "c": 15.438}, "sites": [["Mg", "2g", 0, 0, 0.2029], ["Mg", "2g", 0, 0, 0.4002], ["Ti", "1a", 0, 0, 0], ["Rh", "1d", 0.5, 0.5, 0.5], ["Rh", "2h", 0.5, 0.5, 0.0943], ["Rh", "2h", 0.5, 0.5, 0.2991]], "relaxed_in": "r²SCAN", "starting_structure": "a calculated one from the Open Quantum Materials Database"}, "ground_state": {"method": "r²SCAN", "program": "dft", "energy_above_hull_meV_per_atom": 24, "magnetic_order": "none"}, "notes_on_the_results": {"notes": ["The plasma frequency is 5.47 eV in the ab plane and 4.73 along c, with a root mean square of 5.23. On their own k-mesh, these sums have 0.39 states per eV and atom at the Fermi level.", "The resistivity times λ is 10.7 × 10⁻¹⁶ Ω m² in the ab plane and 14.3 along c, with a harmonic mean of 11.6."]}, "run_times": {"this_property": ["r²SCAN single point with band energies (10 atoms, 324 k-points, bands at 63 k-points): 21 s on 4 vCPUs (Intel Xeon).", "r²SCAN single point with band energies, 4 runs (10 atoms, 324 k-points): from 7 s (bands at 144 k-points) to 14 s (bands at 320 k-points) on 16 vCPUs (AMD EPYC), summing to 46 s.", "BoltzTraP2, band interpolation and Boltzmann transport, 3 runs (10 atoms): from 9 s (11 bands, 63 irreducible k-points) to 12 s (12 bands, 344 irreducible k-points) on 4 vCPUs (AMD EPYC), summing to 32 s.", "Together these used 16 vCPU-minutes."]}}